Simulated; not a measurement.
{"material": "amorphous As₅₀Sn₁₅Te₃₅", "nominal_atomic_percent": {"As": 50.0, "Sn": 15.0, "Te": 35.0}, "how_its_cells_were_made": "A learned potential (a NEP) cooled 6 melts of about 100 atoms (starting temperature 1200 K) at 0.7 K/ps, under 0.3 GPa, and another, PET-MAD, annealed them. VASP, in r²SCAN+rVV10 without spin, then relaxed each glass's atoms and volume at 0 K. The melts were cooled under a load, which was chosen to bring six trial glasses near their measured densities. So fast a quench leaves more disorder than a real glass has, and the composition may really crystallise or unmix.", "cell": "Number 6 of 6. One cell's values scatter about the glass's.", "atoms_in_the_cell": {"As": 50, "Sn": 15, "Te": 35}, "structure": {"method": "A learned potential's quench, last relaxed in r²SCAN+rVV10 by our DFT code.", "cubic_cell_side_angstrom": 14.358, "positions_angstrom": {"As": [[10.25, 0.06, 6.89], [7.66, 6.15, 14.34], [3.82, 13.42, 7.99], [5.77, 10.22, 2.54], [6.58, 8.5, 5.31], [10.78, 9.18, 6.14], [4.5, 1.26, 7.07], [13.94, 11.17, 5.22], [12.47, 5.66, 11.33], [7.4, 3.88, 13.31], [5.44, 12.36, 14.0], [3.65, 8.43, 11.0], [8.58, 11.37, 11.96], [7.2, 11.75, 1.23], [11.72, 7.78, 12.44], [2.16, 13.19, 6.02], [2.99, 11.1, 4.88], [4.08, 5.17, 12.23], [5.67, 12.15, 7.01], [7.06, 10.12, 10.47], [9.33, 12.96, 5.14], [2.55, 9.5, 6.73], [12.6, 9.76, 7.79], [13.8, 5.03, 13.31], [5.59, 12.93, 4.6], [5.02, 3.73, 14.02], [12.56, 7.81, 9.36], [3.38, 3.56, 10.46], [4.82, 7.12, 9.22], [13.7, 13.57, 0.15], [9.0, 5.89, 4.02], [12.89, 7.08, 0.15], [0.45, 8.24, 10.39], [11.68, 10.7, 4.31], [8.54, 10.17, 14.15], [1.19, 5.88, 3.64], [14.08, 9.88, 12.16], [2.39, 4.12, 4.9], [1.12, 6.55, 12.26], [7.2, 13.32, 12.61], [13.66, 6.05, 8.0], [7.41, 0.26, 4.82], [4.82, 9.88, 7.63], [3.73, 10.65, 9.84], [6.92, 0.69, 7.19], [4.97, 0.17, 0.88], [12.18, 13.08, 7.48], [0.61, 8.34, 13.93], [3.84, 0.32, 4.85], [4.55, 1.47, 13.12]], "Sn": [[4.91, 4.83, 6.12], [12.95, 13.56, 11.42], [12.62, 2.71, 5.38], [9.73, 14.22, 13.95], [5.06, 6.31, 2.03], [0.79, 0.8, 1.92], [7.06, 1.85, 10.81], [10.64, 3.04, 1.85], [3.3, 2.61, 2.76], [11.65, 6.73, 4.51], [12.27, 12.67, 2.26], [9.19, 6.86, 12.17], [1.85, 1.38, 13.41], [8.46, 13.03, 8.72], [10.63, 2.49, 8.94]], "Te": [[2.71, 5.53, 8.81], [8.82, 8.33, 9.77], [10.15, 0.04, 2.69], [7.83, 6.48, 6.4], [13.26, 4.58, 3.12], [2.01, 11.16, 12.65], [3.98, 8.95, 1.07], [6.19, 5.45, 10.68], [1.33, 10.89, 8.69], [13.47, 0.6, 8.79], [2.86, 13.15, 1.71], [5.7, 13.61, 10.41], [1.66, 13.63, 11.37], [0.91, 2.95, 6.65], [10.97, 11.23, 14.35], [10.2, 4.2, 11.56], [9.97, 5.86, 1.12], [8.62, 10.55, 6.67], [12.38, 1.32, 13.64], [13.93, 13.76, 4.52], [4.15, 7.33, 4.7], [7.73, 8.5, 2.9], [9.41, 3.4, 4.56], [12.13, 8.82, 2.51], [9.71, 0.42, 10.84], [11.46, 4.95, 7.04], [7.71, 3.04, 8.07], [0.89, 2.98, 11.17], [5.7, 9.09, 12.5], [14.17, 7.52, 5.9], [1.04, 10.28, 3.23], [11.34, 11.37, 9.45], [2.38, 5.18, 1.27], [8.05, 2.14, 0.78], [5.88, 3.48, 3.68]]}}, "density": {"method": "The volume that VASP's r²SCAN+rVV10 gave after the learned potential's quench.", "known_error": "It was about 4% under the measured density in 32 chalcogenide glasses and films.", "g_per_cm3": 5.61}, "thermal_conductivity": {"method": "Calculated by the harmonic theory of Allen and Feldman, in r²SCAN+rVV10 without spin, by our plane-wave PAW DFT code. That relaxed the cell's atoms again at its volume, to 0.003 eV/Å, and found its force constants by perturbation theory, at 300 eV and Γ. They were interpolated to 4×4×4 wavevectors. The long-ranged forces of the Born charges are left out in this cell, where the filled and empty levels at that k-point, which may be a defect's, lie within 0.5 eV, and the levels there are smeared by 0.05 eV. A mode's diffusivity sums its couplings to the others by the heat flux, and we gave that sum's delta function a Gaussian's standard deviation of 0.34 meV, which is four spacings of the lower half of the modes. The modes have Bose–Einstein statistics, and the structure is frozen at every temperature. Anharmonicity, the long free paths of sound waves, any electrons' heat and a film's interfaces are left out.", "known_error": "It usually reads low, and it failed its check on changes. For about 35 chalcogenide glasses and films at room temperature, it gave a median of about 0.75 of the measured value, and 0.6 to 1.15 for eight in ten. Most bulk selenides read about 0.7, as did Ge₂Sb₂Te₅, the best-measured film, while one laboratory's films and two Te-rich glasses mostly read high. It followed the changes among bulk Ge–Ga–Se glasses, but among like tellurides it did worse than assuming none. Other temperatures are unchecked, and many such glasses soften or crystallise below 600 K.", "at_300_k_w_per_m_k": 0.16, "along_x_y_and_z_at_300_k_w_per_m_k": [0.167, 0.147, 0.165], "by_temperature_w_per_m_k": {"100 K": 0.148, "150 K": 0.155, "200 K": 0.158, "250 K": 0.159, "300 K": 0.16, "400 K": 0.161, "500 K": 0.161, "600 K": 0.161}}, "run_times": ["r²SCAN+rVV10 relaxation, perturbation theory and Allen–Feldman sums in our DFT code (100 atoms): 893 s on 16 vCPUs (AMD EPYC)."]}